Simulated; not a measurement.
{"material": "amorphous Ta₈₀Hf₁₃Sc₇ oxide", "nominal_atomic_percent": {"Hf": 3.86, "O": 70.28, "Sc": 2.08, "Ta": 23.77}, "how_its_cells_were_made": "The learned potential PET-MAD-S 1.6 cooled 6 melts of about 101 atoms (starting temperature 4200 to 4400 K) at 93 to 98 K/ps, with its pressure corrected to DFT's, to 45% of their starting temperature, and then to 300 K in a few ps. VASP, in r²SCAN+rVV10 without spin, then relaxed each glass's atoms and volume at 0 K. Springs kept the hot anions from pairing. So fast a quench leaves more disorder than a real glass has, and the composition may really crystallise or unmix.", "cells": 6, "density": {"method": "The volume that VASP's r²SCAN+rVV10 gave after the learned potential's quench.", "known_error": "It was 4% from the measured density (root mean square) in 45 oxide glasses and dense films.", "g_per_cm3": 7.53}, "thermal_conductivity": {"method": "Calculated by the harmonic theory of Allen and Feldman, in r²SCAN+rVV10 without spin, by our plane-wave PAW DFT code. That relaxed each cell's atoms again at its volume, to 0.003 eV/Å, and found its force constants by perturbation theory, at 500 eV and Γ. They were interpolated to 4×4×4 wavevectors, with the long-ranged forces of the Born charges. A mode's diffusivity sums its couplings to the others by the heat flux, and we gave that sum's delta function a Gaussian's standard deviation of 1.1 meV, which is four spacings of the lower half of the modes. The modes have Bose–Einstein statistics, and the structure is frozen at every temperature. Anharmonicity, the long free paths of sound waves, any electrons' heat and a film's interfaces are left out.", "known_error": "It usually reads low, and it failed its check on films. For about 55 bulk oxide glasses at room temperature, it gave a median 0.8 of the measured value, and 0.65 to 1.1 for eight in ten. About a quarter of those were measured as diffusivities, which we multiplied by our own heat capacities. For 19 oxide and nitride films the median was 0.8 too, but that range was 0.5 to 1.6, and it predicted the changes between one laboratory's films no better than assuming none. In–Zn and In–Ga–Zn oxides read 0.45 to 0.75, and no oxide of Hf or Zr could be checked. Other temperatures are nearly unchecked, and the cold values can be much lower still, as Si₃N₄'s was at 100 K.", "numerical_tests": "In tests on three to fourteen oxide cells each, other k-points, a higher cutoff or HSE06 moved the value at 300 K by under 2%. Twice the atoms moved Al₂O₃'s by 2%, and SiO₂'s by −1 ± 8%. VASP's force constants, with our own sum, agreed within 3% in two cells.", "cautions": ["Some of these results are doubtful; see the notes after them."], "at_300_k_w_per_m_k": 0.688, "its_standard_error_over_the_cells": 0.04, "by_cell_at_300_k_w_per_m_k": {"1": 0.624, "2": 0.602, "3": 0.754, "4": 0.788, "5": 0.759, "6": 0.603}, "thermal_diffusivity_at_300_k_mm2_per_s": 0.307, "by_temperature_w_per_m_k": {"100 K": 0.36, "150 K": 0.483, "200 K": 0.573, "250 K": 0.639, "300 K": 0.688, "400 K": 0.753, "500 K": 0.791, "600 K": 0.815}, "notes_on_the_results": {"cautions": ["In cells 4 and 5, some interpolated modes away from Γ are imaginary, and are left out."]}}, "minimum_thermal_conductivity": {"method": "Cahill and Pohl's formula, for comparison, with the speeds of sound from Voigt's averages of VASP's r²SCAN+rVV10 elastic constants. For those a learned potential proposed how the ions follow a strain.", "known_error": "For about 75 oxides and nitrides, the value at 300 K was a median 1.0 times the measured one, and 0.7 to 1.6 for eight in ten. Such cells' Young's moduli average about a fifth under the measured ones, so the speeds are probably a tenth low.", "longitudinal_and_transverse_speeds_km_per_s": [4.09, 2.14], "at_300_k_w_per_m_k": 0.76, "at_high_temperature_w_per_m_k": 0.81}, "thermodynamics": {"method": "Our harmonic sums over the same r²SCAN+rVV10 modes of our DFT code, at constant volume.", "known_error": "They weren't checked against measurements. They leave out anharmonicity, expansion, the glass transition and the configurational entropy.", "heat_capacity_j_per_g_k": {"100 K": 0.128, "150 K": 0.188, "200 K": 0.235, "250 K": 0.27, "300 K": 0.297, "400 K": 0.332, "500 K": 0.353, "600 K": 0.366}, "vibrational_entropy_at_300_k_j_per_k_and_mole_of_atoms": 20.3, "zero_point_energy_mev_per_atom": 71.2}, "vibrations": {"method": "Our sums over the same harmonic r²SCAN+rVV10 modes and Allen–Feldman diffusivities of our DFT code, with the cells pooled. A participation ratio is 1 where all atoms share a mode's energy equally.", "known_error": "They weren't checked against measurements. In four cells of various glasses, VASP's wavenumbers agreed within about 5 cm⁻¹ (root mean square). So small a cell describes the lowest band poorly, and overstates a localised mode's participation ratio.", "columns": ["per cent of the modes", "their mean diffusivity in mm²/s", "per cent of the conductivity at 300 K", "their mean participation ratio at Γ", "per cent of the infrared intensity at Γ, by the Born charges of every cell"], "by_wavenumber_per_cm": {"0 to 100": [10.9, 0.513, 24.3, 0.25, 0.7], "100 to 200": [18.0, 0.325, 24.7, 0.35, 4.1], "200 to 300": [16.1, 0.279, 17.6, 0.38, 12.6], "300 to 400": [13.6, 0.275, 13.2, 0.34, 15.0], "400 to 500": [12.2, 0.208, 7.8, 0.27, 13.3], "500 to 600": [8.0, 0.196, 4.0, 0.18, 16.5], "600 to 700": [8.4, 0.243, 4.2, 0.21, 20.8], "700 to 800": [4.6, 0.238, 1.8, 0.2, 10.3], "800 to 900": [4.0, 0.333, 1.7, 0.21, 4.1], "900 to 1000": [3.8, 0.191, 0.7, 0.12, 2.5], "1000 to 1100": [0.4, 0.055, 0.0, 0.07, 0.1]}}, "dielectric_response": {"method": "Perturbation theory in r²SCAN+rVV10 by our DFT code, on a shifted 2×2×2 mesh, with the ions' part from the harmonic modes at Γ. One soft mode can dominate that part in a cell, so these are medians over every cell.", "known_error": "These weren't themselves checked against measurements. In 356 oxide cells both constants were a median 2% above those of a method in VASP, whose static constant erred by about 25% against measured oxides. That one was 1.6 to 1.8 times too high for five of nine films with much La or Zr, and only 0.4 to 0.6 of the four highest measured constants, those of Nb₂O₅, SrTa₂O₆, LaLuO₃ and a bismuth borate.", "electronic_dielectric_constant": 4.22, "static_dielectric_constant": 19.0, "mean_born_charges_e": {"Hf": 5.33, "O": -2.46, "Sc": 3.96, "Ta": 6.06}}, "run_times": ["r²SCAN+rVV10 relaxation, perturbation theory with a field and Allen–Feldman sums in our DFT code, 6 runs (101 atoms): 558 to 704 s each on 16 vCPUs (AMD EPYC)."]}